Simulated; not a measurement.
{"material": "amorphous SiO₂/largely crystalline HfO₂ with an oxide layer of 75% Sc and 25% V", "family": "dipole layers between amorphous silica and largely crystalline hafnia", "design": {"dopant": "V", "codopant": "Sc", "share": 75}, "added_cations_1e14_per_cm2": {"Sc": 5.44, "V": 1.81}, "method": "Learned potentials made this structure. NEP89 quenched the two films, and PET-MAD relaxed them, and then, with every mass set to 25 u, melted the middle of the stack at 5000 K, held it at 3200 K for 4.5 ps, cooled it to 1400 K in 9 ps and then to 100 K, and relaxed it. r²SCAN at 500 eV (PAW, Γ point, dipole correction) then relaxed it for up to 12 steps, towards 0.12 eV/Å. Atoms tagged 0 stayed where the potentials put them, and those tagged 2 moved as one body. The undoped stacks' and crystalline oxides' values were calculated beforehand in the DFT code, with the same PAW files. A threshold shift is the vacuum step of a blank, which is the same stack with a layer of HfO₂, less this stack's.", "check_against_measurements": "This method missed its check: for six elements, differences between mean shifts were 0.32 V off, where 0.25 was allowed and predicting no change gives 0.44. That supports a large change's direction, and not its size. The other quantities are unchecked. Measured with Sc alone, in other stacks: −0.05 V for a whole film of its oxide, with fixed charge taken out (Adachi et al., ECS Transactions 11(4), 157, 2007). No measured shift was compared for V.", "limits": "There is no silicon channel, gate metal or fixed charge, and the layer was put at the interface by hand. The potentials have no explicit long-range electrostatics. PET-MAD's energies favour large dipoles more than r²SCAN's do, so it probably exaggerates differences between layers. The slab's free faces can set its gap. The melt's height is fixed by an assumed volume for each oxide, which the added thickness mostly repeats.", "note": "This is one small glass. Its step scatters from glass to glass by 0.6 to 1.2 V, depending on the layer, so only the mean of many is a prediction. A state's shares are as the DFT code divides it among the atoms, and another division would give other shares.", "zero_of_the_shifts": "The blank only adds HfO₂ to HfO₂, which should shift nothing, yet its vacuum step lies 0.26 ± 0.05 V from that of the stack with no layer, for an unknown cause. So the zero of these shifts is unsure by about that much, and those from the blank were mostly more negative than the measured ones. This layer's mean shift is negative from the blank and positive from the stack with no layer, so the calculation doesn't show which way it moves a threshold.", "threshold_shift_of_all_cells_V": {"mean": -0.195, "standard_error": 0.083, "cells": 126, "mean_from_the_stack_with_no_layer": 0.074}, "r2SCAN": {"vacuum_step_hafnia_less_silica_eV": -0.161, "slab_gap_eV": 2.585, "highest_filled_state_shares": {"O": 0.94, "Si": 0.0, "Hf": 0.06, "Sc": 0.0, "V": 0.0}, "lowest_empty_state_shares": {"O": 0.26, "Si": 0.0, "Hf": 0.04, "Sc": 0.04, "V": 0.66}, "threshold_shift_V": -1.105, "largest_force_left_eV_per_angstrom": 0.118, "dopants": {"Sc": {"effective_coordination_number": 4.79, "oxygen_bond_angstrom": 2.061, "share_of_its_oxygens_on_Si": 0.42, "share_of_its_oxygens_on_Hf": 0.54}, "V": {"effective_coordination_number": 3.87, "oxygen_bond_angstrom": 1.709, "share_of_its_oxygens_on_Si": 0.12, "share_of_its_oxygens_on_Hf": 0.38}}, "Si_O_Si_bridges": 42, "oxygens_on_one_Si": 12, "O_O_bonds": 0}, "structure_from_the_learned_potentials": {"cell_angstrom": [10.5, 10.5, 29.0], "elements": "O O Si O O O O O O Si Si O Si Si Si O O O Si O O O Si O O O Si Si O O Si O O O Si O Si O O Si O O O O O Si O Si O Si Si O O Si Si Si O O O O O Si O O O O Si Si O O O O Hf O O Hf Hf O O Hf O O O Hf O O O O O O O O O Hf O O O Hf Hf O O Hf O Hf O O Hf O Hf O Hf O O O Hf O Hf Hf O O O O O Hf Hf O Hf Hf Hf Hf O O O O O O Hf O O O O Hf O O O O O O Sc V Sc Sc Sc O V Sc O O O O O Sc O O O O", "tags": "0111101110000010111110111110000101101110001000100110001101101110110101012112212111112221121122221122211112222121211112222211211211111122112222221111111111111111111111", "positions_angstrom": [[4.499, 5.243, 8.02], [2.178, 2.678, 9.467], [6.652, 7.429, 14.918], [8.082, 3.904, 13.758], [3.603, 1.549, 11.334], [5.368, 9.921, 7.85], [5.63, 8.036, 16.03], [8.948, 0.224, 9.926], [8.586, 6.173, 11.007], [0.792, 3.009, 8.671], [7.914, 2.068, 6.396], [8.447, 5.785, 8.53], [2.76, 0.124, 5.656], [0.438, 2.083, 5.886], [7.672, 6.551, 9.733], [2.792, 8.955, 5.242], [2.417, 4.179, 11.562], [7.736, 8.204, 9.598], [9.987, 6.865, 11.483], [8.911, 5.282, 16.009], [9.903, 8.453, 11.045], [0.823, 3.657, 5.501], [4.539, 0.281, 10.683], [5.798, 0.936, 9.88], [7.692, 9.618, 11.864], [8.276, 2.405, 11.432], [3.189, 3.066, 10.648], [3.788, 9.513, 8.043], [1.086, 4.467, 7.952], [6.609, 2.054, 5.391], [2.963, 7.455, 6.073], [3.486, 6.172, 10.286], [4.731, 3.863, 5.766], [7.443, 6.498, 17.76], [4.705, 5.329, 9.611], [4.02, 1.155, 5.237], [2.275, 5.811, 11.33], [0.891, 4.204, 14.127], [5.07, 9.974, 12.018], [8.201, 5.135, 7.073], [9.337, 1.757, 5.643], [6.716, 5.608, 6.504], [9.561, 2.216, 16.663], [8.079, 3.522, 7.1], [2.84, 0.066, 7.275], [6.01, 0.874, 8.266], [6.144, 6.028, 9.912], [5.057, 2.26, 5.924], [9.622, 5.495, 6.302], [9.504, 1.608, 10.684], [7.861, 2.473, 12.994], [3.342, 8.028, 7.55], [1.396, 0.926, 5.196], [5.08, 5.308, 6.491], [5.883, 1.253, 14.447], [8.691, 6.756, 16.749], [7.493, 1.018, 7.587], [4.388, 0.701, 14.773], [0.787, 6.171, 10.762], [1.676, 6.366, 6.09], [4.572, 3.794, 10.184], [6.425, 9.439, 12.825], [10.025, 2.741, 9.618], [4.261, 6.503, 5.693], [3.658, 9.831, 9.689], [2.109, 3.041, 16.425], [0.707, 5.04, 6.44], [8.579, 9.265, 10.534], [0.707, 1.94, 7.468], [3.381, 2.989, 13.842], [5.08, 1.998, 7.536], [6.229, 2.101, 13.093], [9.097, 4.692, 22.265], [6.192, 5.874, 15.017], [4.372, 0.053, 17.847], [3.845, 2.105, 23.371], [7.345, 2.106, 23.373], [3.074, 5.373, 15.253], [5.594, 6.054, 23.746], [4.483, 6.169, 16.366], [2.194, 10.49, 20.126], [5.285, 7.457, 19.568], [3.705, 8.366, 14.398], [10.472, 6.372, 19.605], [0.341, 8.828, 21.989], [9.098, 3.249, 23.795], [3.845, 8.827, 21.986], [5.257, 4.261, 16.651], [10.01, 6.68, 13.063], [3.849, 6.106, 21.787], [9.097, 4.794, 20.038], [1.739, 9.646, 13.127], [7.339, 8.826, 21.988], [9.09, 9.94, 22.272], [7.343, 6.107, 21.787], [9.091, 0.806, 23.745], [2.116, 4.998, 20.148], [9.33, 3.434, 18.404], [5.593, 9.944, 22.275], [7.35, 3.577, 21.979], [2.094, 3.247, 23.789], [0.246, 0.615, 19.693], [5.652, 10.077, 20.214], [4.11, 9.494, 16.283], [0.347, 4.857, 18.148], [0.346, 6.108, 21.786], [5.598, 4.694, 22.264], [5.594, 0.809, 23.752], [0.342, 7.351, 23.375], [9.126, 10.015, 20.21], [3.844, 7.352, 23.375], [6.625, 2.011, 15.647], [9.089, 8.495, 23.8], [5.822, 4.906, 20.064], [0.848, 1.106, 16.484], [1.693, 7.532, 19.242], [5.502, 3.647, 18.587], [0.344, 2.104, 23.369], [2.093, 6.052, 23.742], [3.848, 3.576, 21.977], [2.093, 0.805, 23.742], [0.341, 0.857, 21.786], [7.442, 3.672, 17.803], [7.415, 0.476, 19.531], [7.34, 7.351, 23.376], [6.41, 7.924, 13.38], [2.112, 3.884, 18.406], [2.093, 9.939, 22.27], [7.084, 6.618, 19.745], [3.471, 6.682, 19.702], [3.329, 7.771, 17.139], [0.882, 2.258, 18.583], [3.65, 2.703, 18.983], [0.45, 10.172, 17.958], [3.851, 0.857, 21.788], [2.093, 8.495, 23.798], [4.1, 0.78, 19.635], [5.977, 1.94, 19.422], [7.341, 0.857, 21.789], [0.346, 3.577, 21.975], [5.59, 8.498, 23.804], [2.097, 4.691, 22.264], [9.094, 6.054, 23.744], [5.596, 3.251, 23.79], [3.713, 5.354, 18.177], [8.886, 7.426, 19.938], [2.43, 6.698, 12.667], [6.627, 10.281, 14.219], [1.263, 8.432, 17.212], [2.364, 3.84, 14.858], [10.414, 0.292, 13.538], [2.876, 0.982, 13.458], [8.325, 0.737, 16.02], [10.043, 10.354, 15.492], [2.184, 8.066, 13.812], [7.077, 4.084, 15.811], [1.23, 7.708, 15.124], [8.7, 1.37, 13.825], [7.595, 0.011, 17.661], [9.004, 1.906, 19.574], [10.03, 7.296, 17.47], [9.668, 5.117, 14.152], [2.224, 10.066, 16.177], [0.12, 1.142, 11.723], [1.283, 1.478, 14.424], [8.171, 7.67, 15.46]]}, "structure_after_r2SCAN": {"cell_angstrom": [10.5, 10.5, 29.0], "elements": "O O Si O O O O O O Si Si O Si Si Si O O O Si O O O Si O O O Si Si O O Si O O O Si O Si O O Si O O O O O Si O Si O Si Si O O Si Si Si O O O O O Si O O O O Si Si O O O O Hf O O Hf Hf O O Hf O O O Hf O O O O O O O O O Hf O O O Hf Hf O O Hf O Hf O O Hf O Hf O Hf O O O Hf O Hf Hf O O O O O Hf Hf O Hf Hf Hf Hf O O O O O O Hf O O O O Hf O O O O O O Sc V Sc Sc Sc O V Sc O O O O O Sc O O O O", "tags": "0111101110000010111110111110000101101110001000100110001101101110110101012112212111112221121122221122211112222121211112222211211211111122112222221111111111111111111111", "positions_angstrom": [[4.499, 5.243, 8.02], [2.189, 2.672, 9.447], [6.683, 7.358, 14.91], [8.099, 3.838, 13.765], [3.612, 1.533, 11.315], [5.368, 9.921, 7.85], [5.647, 7.981, 15.994], [8.977, 0.199, 9.946], [8.606, 6.149, 11.015], [0.792, 3.009, 8.671], [7.914, 2.068, 6.396], [8.447, 5.785, 8.53], [2.76, 0.124, 5.656], [0.438, 2.083, 5.886], [7.684, 6.535, 9.753], [2.792, 8.955, 5.242], [2.418, 4.159, 11.549], [7.744, 8.186, 9.624], [10.009, 6.842, 11.49], [8.961, 5.209, 16.017], [9.911, 8.43, 11.066], [0.823, 3.657, 5.501], [4.549, 0.268, 10.685], [5.803, 0.934, 9.875], [7.697, 9.6, 11.876], [8.29, 2.366, 11.437], [3.195, 3.049, 10.64], [3.788, 9.513, 8.043], [1.086, 4.467, 7.952], [6.609, 2.054, 5.391], [2.963, 7.455, 6.073], [3.495, 6.151, 10.276], [4.731, 3.863, 5.766], [7.485, 6.402, 17.763], [4.716, 5.308, 9.614], [4.02, 1.155, 5.237], [2.288, 5.791, 11.325], [0.898, 4.18, 14.129], [5.086, 9.93, 11.991], [8.201, 5.135, 7.073], [9.337, 1.757, 5.643], [6.716, 5.608, 6.504], [9.592, 2.151, 16.666], [8.079, 3.522, 7.1], [2.84, 0.066, 7.275], [6.01, 0.874, 8.266], [6.16, 5.996, 9.914], [5.057, 2.26, 5.924], [9.622, 5.495, 6.302], [9.534, 1.587, 10.704], [7.863, 2.413, 12.998], [3.342, 8.028, 7.55], [1.396, 0.926, 5.196], [5.08, 5.308, 6.491], [5.872, 1.211, 14.446], [8.729, 6.679, 16.759], [7.493, 1.018, 7.587], [4.373, 0.674, 14.753], [0.802, 6.155, 10.752], [1.676, 6.366, 6.09], [4.58, 3.768, 10.168], [6.423, 9.389, 12.828], [10.035, 2.724, 9.622], [4.261, 6.503, 5.693], [3.66, 9.83, 9.682], [2.147, 2.996, 16.406], [0.707, 5.04, 6.44], [8.594, 9.249, 10.56], [0.707, 1.94, 7.468], [3.363, 2.938, 13.809], [5.08, 1.998, 7.536], [6.232, 2.047, 13.089], [9.17, 4.581, 22.278], [6.227, 5.805, 15.016], [4.408, -0.036, 17.851], [3.919, 1.994, 23.384], [7.419, 1.995, 23.386], [3.131, 5.324, 15.215], [5.668, 5.943, 23.759], [4.52, 6.099, 16.372], [2.263, 10.39, 20.132], [5.353, 7.324, 19.544], [3.719, 8.38, 14.342], [10.536, 6.286, 19.63], [0.415, 8.718, 22.002], [9.172, 3.139, 23.808], [3.918, 8.717, 21.999], [5.299, 4.198, 16.666], [10.054, 6.644, 13.065], [3.923, 5.995, 21.8], [9.136, 4.719, 20.048], [1.711, 9.61, 13.115], [7.413, 8.716, 22.001], [9.163, 9.83, 22.285], [7.417, 5.997, 21.8], [9.164, 0.695, 23.758], [2.194, 4.878, 20.161], [9.38, 3.351, 18.422], [5.666, 9.833, 22.288], [7.423, 3.467, 21.992], [2.168, 3.136, 23.802], [0.315, 0.526, 19.703], [5.722, 9.977, 20.218], [4.126, 9.436, 16.274], [0.401, 4.774, 18.169], [0.419, 5.998, 21.799], [5.671, 4.583, 22.277], [5.667, 0.698, 23.764], [0.416, 7.24, 23.388], [9.198, 9.93, 20.218], [3.917, 7.241, 23.388], [6.631, 1.952, 15.644], [9.163, 8.385, 23.813], [5.863, 4.793, 20.076], [0.867, 1.045, 16.491], [1.761, 7.425, 19.246], [5.548, 3.538, 18.602], [0.417, 1.994, 23.382], [2.166, 5.941, 23.755], [3.921, 3.465, 21.99], [2.167, 0.694, 23.755], [0.415, 0.746, 21.799], [7.487, 3.579, 17.812], [7.483, 0.392, 19.563], [7.413, 7.241, 23.389], [6.45, 7.869, 13.372], [2.168, 3.801, 18.41], [2.166, 9.828, 22.283], [7.162, 6.493, 19.759], [3.538, 6.564, 19.731], [3.352, 7.709, 17.094], [0.932, 2.177, 18.581], [3.697, 2.596, 18.958], [0.48, 10.097, 17.955], [3.925, 0.746, 21.801], [2.167, 8.384, 23.811], [4.172, 0.683, 19.65], [6.031, 1.848, 19.451], [7.414, 0.747, 21.802], [0.419, 3.466, 21.988], [5.664, 8.388, 23.817], [2.171, 4.58, 22.277], [9.167, 5.943, 23.757], [5.67, 3.141, 23.803], [3.732, 5.289, 18.159], [8.947, 7.332, 19.949], [2.466, 6.67, 12.655], [6.597, 10.227, 14.223], [1.298, 8.356, 17.222], [2.38, 3.805, 14.849], [10.403, 0.236, 13.552], [2.84, 0.946, 13.458], [8.338, 0.682, 16.036], [10.053, 10.293, 15.491], [2.192, 8.041, 13.796], [7.108, 4.02, 15.839], [1.268, 7.662, 15.12], [8.684, 1.294, 13.822], [7.642, -0.044, 17.679], [9.069, 1.827, 19.592], [10.071, 7.213, 17.47], [9.667, 5.075, 14.148], [2.246, 10.012, 16.178], [0.154, 1.14, 11.74], [1.264, 1.43, 14.437], [8.199, 7.59, 15.466]]}, "run_times": ["melt and quench of 2 cells with the learned potential PET-MAD, 64 runs (166 atoms): 2,687 to 6,491 s each on 4 vCPUs (AMD EPYC, Intel Xeon).", "r²SCAN relaxation, 128 runs (166 atoms): 112 to 1,077 s each on 16 vCPUs (AMD EPYC, Intel Xeon).", "HSE06 single point, 4 runs (166 atoms): 555 to 1,062 s each on 16 vCPUs (AMD EPYC, Intel Xeon)."]}